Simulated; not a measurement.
{"series": "Core levels after adsorption of HfCp2Me2 on Ru(0001)", "what_changes": "how the surface is ended", "about": "These values are gathered from the members' own records, and the series may have further members that aren't given here. A pair of members is compared in the methods that have both. The methods disagree on it if two put it in opposite orders, each by more than any stated margin, and it's otherwise too close to tell if one is within that margin. Signs are counted likewise. A percentage is null where the mean size is within the margin. Agreement between methods doesn't show that they're right.", "quantities": [{"quantity": "Hf 4f7/2 binding energy from the Fermi level, in eV", "methods_and_checks": ["Plane-wave PAW DFT in VASP 6.6.1, as the difference of total energies with and without a core hole, corrected on a surface for the hole's periodic images. Each functional takes the same structure, which r²SCAN+rVV10 in our DFT code relaxed, mostly from a learned potential's proposal. Each element's binding energies are tied to one measured line, so the functionals' agreement on their size shows little, and it's their changes between members that test them. The runs have a frozen core, and on our test molecules r²SCAN's 2p shifts of Al, Si, P and S were on average 6 to 7% larger than all-electron PySCF's, by up to 0.6 eV, and some metals' were off by as large a share or more. A small shift whose initial- and final-state parts nearly cancel can be off by a larger one. A member with unlike atoms of an element gives the sort that its note names. Unless the quantity names an element, that atom can be of another element from one member to the next, as the one that binds comes first. Outside metals each face has its own zero, its vacuum level, so a change of binding energy between faces includes that of their potentials, and spectra wouldn't show it as it stands. Members can differ in their site and coverage, and their own records have the known errors."], "members": [{"member": "bare Ru(0001)", "note": "4f7/2 of Hf in HfCp2Me2, bonded to H and 8 C, and to 4 Ru of the surface; its own record has a doubt; its sort is unchecked against measurements", "r²SCAN": 15.38, "RPBE": 15.28, "PBEsol": 15.2}, {"member": "Ru(0001), with a quarter layer of O in hcp hollows (2×2)", "note": "4f7/2 of Hf in HfCp2Me2, bonded to H and 12 C; its sort is unchecked against measurements", "r²SCAN": 15.96, "RPBE": 15.81, "PBEsol": 15.66}], "agreement": {"margin": 0.1, "all methods": {"on_each_member's_sign": {"agree": 2, "disagree": 0}, "on_each_pair's_order": {"agree": 1, "disagree": 0}}, "RPBE against r²SCAN": {"on_each_member's_sign": {"agree": 2, "disagree": 0}, "on_each_pair's_order": {"agree": 1, "disagree": 0}, "mean_difference": -0.125, "mean_absolute_difference_as_percent_of_the_mean_size": 0.8, "mean_absolute_difference_in_changes_between_members_as_percent_of_their_mean_size": 8.6}, "PBEsol against r²SCAN": {"on_each_member's_sign": {"agree": 2, "disagree": 0}, "on_each_pair's_order": {"agree": 1, "disagree": 0}, "mean_difference": -0.24, "mean_absolute_difference_as_percent_of_the_mean_size": 1.5, "mean_absolute_difference_in_changes_between_members_as_percent_of_their_mean_size": 20.7}}}, {"quantity": "shift from free HfCp2Me2's Hf bonded to 12 C, in eV", "methods_and_checks": ["Plane-wave PAW DFT in VASP 6.6.1, as the difference of total energies with and without a core hole, corrected on a surface for the hole's periodic images. Each functional takes the same structure, which r²SCAN+rVV10 in our DFT code relaxed, mostly from a learned potential's proposal. Each element's binding energies are tied to one measured line, so the functionals' agreement on their size shows little, and it's their changes between members that test them. The runs have a frozen core, and on our test molecules r²SCAN's 2p shifts of Al, Si, P and S were on average 6 to 7% larger than all-electron PySCF's, by up to 0.6 eV, and some metals' were off by as large a share or more. A small shift whose initial- and final-state parts nearly cancel can be off by a larger one. A member with unlike atoms of an element gives the sort that its note names. Unless the quantity names an element, that atom can be of another element from one member to the next, as the one that binds comes first. Outside metals each face has its own zero, its vacuum level, so a change of binding energy between faces includes that of their potentials, and spectra wouldn't show it as it stands. Members can differ in their site and coverage, and their own records have the known errors."], "members": [{"member": "bare Ru(0001)", "note": "4f7/2 of Hf in HfCp2Me2, bonded to H and 8 C, and to 4 Ru of the surface; counted from free HfCp2Me2's Hf bonded to 12 C; its own record has a doubt; its sort is unchecked against measurements", "r²SCAN": -0.53, "RPBE": -0.64, "PBEsol": -0.41}, {"member": "Ru(0001), with a quarter layer of O in hcp hollows (2×2)", "note": "4f7/2 of Hf in HfCp2Me2, bonded to H and 12 C; counted from free HfCp2Me2's Hf bonded to 12 C; its sort is unchecked against measurements", "r²SCAN": 0.21, "RPBE": 0.05, "PBEsol": 0.17}], "agreement": {"margin": 0.1, "all methods": {"on_each_member's_sign": {"agree": 1, "disagree": 0, "too_close_to_tell": 1}, "on_each_pair's_order": {"agree": 1, "disagree": 0}}, "RPBE against r²SCAN": {"on_each_member's_sign": {"agree": 1, "disagree": 0, "too_close_to_tell": 1}, "on_each_pair's_order": {"agree": 1, "disagree": 0}, "mean_difference": -0.135, "mean_absolute_difference_as_percent_of_the_mean_size": 36.5, "mean_absolute_difference_in_changes_between_members_as_percent_of_their_mean_size": 6.8}, "PBEsol against r²SCAN": {"on_each_member's_sign": {"agree": 2, "disagree": 0}, "on_each_pair's_order": {"agree": 1, "disagree": 0}, "mean_difference": 0.04, "mean_absolute_difference_as_percent_of_the_mean_size": 21.6, "mean_absolute_difference_in_changes_between_members_as_percent_of_their_mean_size": 21.6}}}, {"quantity": "C 1s binding energy from the Fermi level, in eV", "methods_and_checks": ["Plane-wave PAW DFT in VASP 6.6.1, as the difference of total energies with and without a core hole, corrected on a surface for the hole's periodic images. Each functional takes the same structure, which r²SCAN+rVV10 in our DFT code relaxed, mostly from a learned potential's proposal. Each element's binding energies are tied to one measured line, so the functionals' agreement on their size shows little, and it's their changes between members that test them. The runs have a frozen core, and on our test molecules r²SCAN's 2p shifts of Al, Si, P and S were on average 6 to 7% larger than all-electron PySCF's, by up to 0.6 eV, and some metals' were off by as large a share or more. A small shift whose initial- and final-state parts nearly cancel can be off by a larger one. A member with unlike atoms of an element gives the sort that its note names. Unless the quantity names an element, that atom can be of another element from one member to the next, as the one that binds comes first. Outside metals each face has its own zero, its vacuum level, so a change of binding energy between faces includes that of their potentials, and spectra wouldn't show it as it stands. Members can differ in their site and coverage, and their own records have the known errors."], "members": [{"member": "bare Ru(0001)", "note": "1s of C in HfCp2Me2, bonded to 3 H and Hf, and to 3 Ru of the surface; its own record has a doubt; its sort is unchecked against measurements", "r²SCAN": 284.88, "RPBE": 284.9, "PBEsol": 284.97}, {"member": "Ru(0001), with a quarter layer of O in hcp hollows (2×2)", "note": "1s of C in HfCp2Me2, bonded to 3 H and Hf, and to Ru of the surface; its sort is unchecked against measurements", "r²SCAN": 283.95, "RPBE": 284.04, "PBEsol": 284.04}], "agreement": {"margin": 0.1, "all methods": {"on_each_member's_sign": {"agree": 2, "disagree": 0}, "on_each_pair's_order": {"agree": 1, "disagree": 0}}, "RPBE against r²SCAN": {"on_each_member's_sign": {"agree": 2, "disagree": 0}, "on_each_pair's_order": {"agree": 1, "disagree": 0}, "mean_difference": 0.055, "mean_absolute_difference_as_percent_of_the_mean_size": 0.0, "mean_absolute_difference_in_changes_between_members_as_percent_of_their_mean_size": 7.5}, "PBEsol against r²SCAN": {"on_each_member's_sign": {"agree": 2, "disagree": 0}, "on_each_pair's_order": {"agree": 1, "disagree": 0}, "mean_difference": 0.09, "mean_absolute_difference_as_percent_of_the_mean_size": 0.0, "mean_absolute_difference_in_changes_between_members_as_percent_of_their_mean_size": 0.0}}}, {"quantity": "shift from free HfCp2Me2's C bonded to 3 H and Hf, in eV", "methods_and_checks": ["Plane-wave PAW DFT in VASP 6.6.1, as the difference of total energies with and without a core hole, corrected on a surface for the hole's periodic images. Each functional takes the same structure, which r²SCAN+rVV10 in our DFT code relaxed, mostly from a learned potential's proposal. Each element's binding energies are tied to one measured line, so the functionals' agreement on their size shows little, and it's their changes between members that test them. The runs have a frozen core, and on our test molecules r²SCAN's 2p shifts of Al, Si, P and S were on average 6 to 7% larger than all-electron PySCF's, by up to 0.6 eV, and some metals' were off by as large a share or more. A small shift whose initial- and final-state parts nearly cancel can be off by a larger one. A member with unlike atoms of an element gives the sort that its note names. Unless the quantity names an element, that atom can be of another element from one member to the next, as the one that binds comes first. Outside metals each face has its own zero, its vacuum level, so a change of binding energy between faces includes that of their potentials, and spectra wouldn't show it as it stands. Members can differ in their site and coverage, and their own records have the known errors."], "members": [{"member": "bare Ru(0001)", "note": "1s of C in HfCp2Me2, bonded to 3 H and Hf, and to 3 Ru of the surface; counted from free HfCp2Me2's C bonded to 3 H and Hf; its own record has a doubt; its sort is unchecked against measurements", "r²SCAN": 1.5, "RPBE": 1.36, "PBEsol": 1.59}, {"member": "Ru(0001), with a quarter layer of O in hcp hollows (2×2)", "note": "1s of C in HfCp2Me2, bonded to 3 H and Hf, and to Ru of the surface; counted from free HfCp2Me2's C bonded to 3 H and Hf; its sort is unchecked against measurements", "r²SCAN": 0.74, "RPBE": 0.65, "PBEsol": 0.78}], "agreement": {"margin": 0.1, "all methods": {"on_each_member's_sign": {"agree": 2, "disagree": 0}, "on_each_pair's_order": {"agree": 1, "disagree": 0}}, "RPBE against r²SCAN": {"on_each_member's_sign": {"agree": 2, "disagree": 0}, "on_each_pair's_order": {"agree": 1, "disagree": 0}, "mean_difference": -0.115, "mean_absolute_difference_as_percent_of_the_mean_size": 10.3, "mean_absolute_difference_in_changes_between_members_as_percent_of_their_mean_size": 6.6}, "PBEsol against r²SCAN": {"on_each_member's_sign": {"agree": 2, "disagree": 0}, "on_each_pair's_order": {"agree": 1, "disagree": 0}, "mean_difference": 0.065, "mean_absolute_difference_as_percent_of_the_mean_size": 5.8, "mean_absolute_difference_in_changes_between_members_as_percent_of_their_mean_size": 6.6}}}, {"quantity": "shift from free HfCp2Me2's C bonded to H, 2 C and Hf, in eV", "methods_and_checks": ["Plane-wave PAW DFT in VASP 6.6.1, as the difference of total energies with and without a core hole, corrected on a surface for the hole's periodic images. Each functional takes the same structure, which r²SCAN+rVV10 in our DFT code relaxed, mostly from a learned potential's proposal. Each element's binding energies are tied to one measured line, so the functionals' agreement on their size shows little, and it's their changes between members that test them. The runs have a frozen core, and on our test molecules r²SCAN's 2p shifts of Al, Si, P and S were on average 6 to 7% larger than all-electron PySCF's, by up to 0.6 eV, and some metals' were off by as large a share or more. A small shift whose initial- and final-state parts nearly cancel can be off by a larger one. A member with unlike atoms of an element gives the sort that its note names. Unless the quantity names an element, that atom can be of another element from one member to the next, as the one that binds comes first. Outside metals each face has its own zero, its vacuum level, so a change of binding energy between faces includes that of their potentials, and spectra wouldn't show it as it stands. Members can differ in their site and coverage, and their own records have the known errors."], "members": [{"member": "bare Ru(0001)", "note": "1s of C in HfCp2Me2, bonded to H and 2 C, and to 3 Ru of the surface; counted from free HfCp2Me2's C bonded to H, 2 C and Hf; its own record has a doubt; its sort is unchecked against measurements", "r²SCAN": -0.21, "RPBE": -0.3, "PBEsol": -0.05}, {"member": "Ru(0001), with a quarter layer of O in hcp hollows (2×2)", "note": "1s of C in HfCp2Me2, bonded to H, 2 C and Hf; counted from free HfCp2Me2's C bonded to H, 2 C and Hf; its own record has a doubt; its sort is unchecked against measurements. With a hole in every cell the work function is under 2 eV, so the species probably draws too many electrons.", "r²SCAN": 0.38, "RPBE": 0.26, "PBEsol": 0.35}], "agreement": {"margin": 0.1, "all methods": {"on_each_member's_sign": {"agree": 1, "disagree": 0, "too_close_to_tell": 1}, "on_each_pair's_order": {"agree": 1, "disagree": 0}}, "RPBE against r²SCAN": {"on_each_member's_sign": {"agree": 2, "disagree": 0}, "on_each_pair's_order": {"agree": 1, "disagree": 0}, "mean_difference": -0.105, "mean_absolute_difference_as_percent_of_the_mean_size": 35.6, "mean_absolute_difference_in_changes_between_members_as_percent_of_their_mean_size": 5.1}, "PBEsol against r²SCAN": {"on_each_member's_sign": {"agree": 1, "disagree": 0, "too_close_to_tell": 1}, "on_each_pair's_order": {"agree": 1, "disagree": 0}, "mean_difference": 0.065, "mean_absolute_difference_as_percent_of_the_mean_size": 32.2, "mean_absolute_difference_in_changes_between_members_as_percent_of_their_mean_size": 32.2}}}, {"quantity": "shift from the substrate's own line, of a surface atom that the species has changed, in eV", "methods_and_checks": ["Plane-wave PAW DFT in VASP 6.6.1, as the difference of total energies with and without a core hole, corrected on a surface for the hole's periodic images. Each functional takes the same structure, which r²SCAN+rVV10 in our DFT code relaxed, mostly from a learned potential's proposal. Each element's binding energies are tied to one measured line, so the functionals' agreement on their size shows little, and it's their changes between members that test them. The runs have a frozen core, and on our test molecules r²SCAN's 2p shifts of Al, Si, P and S were on average 6 to 7% larger than all-electron PySCF's, by up to 0.6 eV, and some metals' were off by as large a share or more. A small shift whose initial- and final-state parts nearly cancel can be off by a larger one. A member with unlike atoms of an element gives the sort that its note names. Unless the quantity names an element, that atom can be of another element from one member to the next, as the one that binds comes first. Outside metals each face has its own zero, its vacuum level, so a change of binding energy between faces includes that of their potentials, and spectra wouldn't show it as it stands. Members can differ in their site and coverage, and their own records have the known errors."], "members": [{"member": "bare Ru(0001)", "note": "3d5/2 of surface Ru bonded to 9 Ru, and to C and Hf of the species; its own record has a doubt; its sort is unchecked against measurements", "r²SCAN": -0.3, "RPBE": -0.29, "PBEsol": -0.29}, {"member": "Ru(0001), with a quarter layer of O in hcp hollows (2×2)", "note": "3d5/2 of surface Ru bonded to 9 Ru, and to C of the species; its sort is unchecked against measurements", "r²SCAN": -0.32, "RPBE": -0.29, "PBEsol": -0.28}], "agreement": {"margin": 0.1, "all methods": {"on_each_member's_sign": {"agree": 2, "disagree": 0}, "on_each_pair's_order": {"agree": 0, "disagree": 0, "too_close_to_tell": 1}}, "RPBE against r²SCAN": {"on_each_member's_sign": {"agree": 2, "disagree": 0}, "on_each_pair's_order": {"agree": 0, "disagree": 0, "too_close_to_tell": 1}, "mean_difference": 0.02, "mean_absolute_difference_as_percent_of_the_mean_size": 6.5, "mean_absolute_difference_in_changes_between_members_as_percent_of_their_mean_size": null}, "PBEsol against r²SCAN": {"on_each_member's_sign": {"agree": 2, "disagree": 0}, "on_each_pair's_order": {"agree": 0, "disagree": 0, "too_close_to_tell": 1}, "mean_difference": 0.025, "mean_absolute_difference_as_percent_of_the_mean_size": 8.1, "mean_absolute_difference_in_changes_between_members_as_percent_of_their_mean_size": null}}}]}